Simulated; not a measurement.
{"formula": "Rh3Pt2Ga3", "space_group": "Immm", "property": "orbital make-up of the electronic states", "method": {"name": "r²SCAN, with Löwdin's projections of the states", "program": "our DFT code", "known_error": "In our tests on 61 crystals, our DFT code and VASP agreed within 0.05 eV on a centre and 1 point on a share nine times in ten, but another choice of orbitals often changes a share by 10 to 60% of itself, and typically moves a centre by 0.1 eV, or by 0.3 for an early metal's d and 0.7 for a metal's p."}, "notes": ["Our DFT code projects the states on free atoms' orbitals, made orthogonal by Löwdin's method, and our own script averages over energy, so counts and shares are approximate.", "A shell's centre is the mean energy of the middle 80% of its filled states, over all its element's atoms, and its marks are the means around their 10% and 90% points. Its count includes its share of the bonds, so a formally empty shell has one too.", "Energies are from the Fermi level, and states are counted down to −12 eV, or −17 for Ga 4s and Ga 4p. A shell may have gaps between its marks, so its centre is a mean and needn't be a level. Weight in a distant band can pull a mark far out, and the centre too.", "Densities of states are of both spins, and are converged to about 5%, except beside narrow peaks and in dips. Those at the Fermi level are averaged over about 0.1 eV, so beside a steep edge they take in its tail.", "The rest of the states lies in shells that aren't named, such as most elements' outer s, or in no orbital, as between the atoms. Most metals' empty p shells aren't projected on, so their neighbours' counts and shares take in part of that weight.", "These states are calculated without spin–orbit coupling, which would split Pt 5d."], "structure": {"cell": {"a": 2.998, "b": 4.326, "c": 17.452}, "sites": [["Rh", "2a", 0, 0, 0], ["Rh", "4j", 0.5, 0, 0.3824], ["Pt", "4i", 0, 0, 0.2348], ["Ga", "2c", 0.5, 0.5, 0], ["Ga", "4j", 0.5, 0, 0.1199]], "relaxed_in": "r²SCAN", "starting_structure": "a calculated one from the Alexandria database"}, "values": {"filled_shells": {"Rh 4d": {"electrons_per_atom": 8.4, "centre_eV": -2.57, "lower_mark_eV": -5.1, "upper_mark_eV": -0.9}, "Pt 5d": {"electrons_per_atom": 9.0, "centre_eV": -3.44, "lower_mark_eV": -5.8, "upper_mark_eV": -0.9}, "Ga 4s": {"electrons_per_atom": 1.0, "centre_eV": -7.82, "lower_mark_eV": -9.9, "upper_mark_eV": -3.8}, "Ga 4p": {"electrons_per_atom": 2.1, "centre_eV": -4.53, "lower_mark_eV": -8.3, "upper_mark_eV": -1.5}}, "states_at_the_fermi_level_per_eV_per_atom": 0.62, "mean_states_per_eV_per_atom_in_ranges_from_the_fermi_level": {"−1.5 to 0 eV": 0.88, "−0.3 to 0 eV": 0.61, "0 to 0.3 eV": 0.43, "0 to 1.5 eV": 0.37}, "shares_at_the_fermi_level_percent": {"Rh 4d": 56, "Pt 5d": 28, "Ga 4p": 8, "Ga 4s": 2, "the rest": 5}, "states_at_the_fermi_level_per_eV_per_atom_of_its_element": {"Rh 4d": 0.93, "Pt 5d": 0.7, "Ga 4s": 0.038, "Ga 4p": 0.14}}, "ground_state": {"method": "r²SCAN", "program": "our DFT code", "energy_above_hull_meV_per_atom": 40, "magnetic_order": "none"}, "notes_on_the_results": {"notes": ["Within 1.5 eV of the Fermi level the density of states, per eV and atom and averaged over about 0.1 eV, is highest (1.29) at the lower end of that range. Within 1.5 eV of the Fermi level it is lowest (0.28) at +0.60 eV."]}, "run_times": {"this_property": ["Our DFT code, r²SCAN single point with density of states (8 atoms, 12×12×12 k-mesh, 22×22×22 k-mesh for the density of states): 58 s on 16 vCPUs (AMD EPYC)."]}}